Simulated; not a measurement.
{"formula": "Ca2Ni7", "space_group": "R-3m", "property": "core-level shift in X-ray photoemission", "of": {"line": "Ni 2p", "reference": "NiAl, in space group 221"}, "method": {"name": "r²SCAN without spin–orbit coupling, with a core electron lifted to the Fermi level on one atom in a supercell of 72 atoms, and the valence electrons relaxed (ΔSCF). Our own script subtracts the reference crystal's result", "program": "VASP 6.6.1", "known_error": "Our only tests on magnets were ten lines of Fe, Co, Ni, NiO, Co₃Sn₂S₂, CuBi₂O₄ and VN (to which r²SCAN gives moments), of which divalent Cu's lay 1.5 eV below the measured one, and the others from 0.7 below to 0.4 above, while in ionic oxides without moments most lines were about 1 eV too high."}, "notes": ["The sites of Ni are numbered as the structure lists them, and a value without a site is the mean over its atoms.", "A positive shift is a higher binding energy than the reference's. The initial-state part is from the level's depth in the ground state, and the screening part is positive where the hole is screened less well than in the reference. Satellites, vibrations and surfaces are left out.", "The level's depth is from the crystal's own cell, and the screening part from two runs of the supercell with the same settings, with the hole and without. There the hole's atom is a species of its own, and the others may have softer PAW files.", "The reference was calculated at its measured structure.", "The remaining notes are on the crystal's structure and ground state.", "r²SCAN can give a metal moments that are too large, or that the real one lacks, and can choose the wrong order."], "caution": "The crystal's structure or ground state is in some doubt; see the notes after the results.", "values": {"binding_energy_from_the_fermi_level_eV": 852.06, "binding_energy_shift_eV": -0.74, "initial_state_part_eV": -0.3, "screening_part_eV": -0.45, "binding_energy_from_the_fermi_level_by_site_eV": {"Ni1": 852.02, "Ni2": 851.94, "Ni3": 851.96, "Ni4": 852.09, "Ni5": 852.11}, "binding_energy_shift_by_site_eV": {"Ni1": -0.78, "Ni2": -0.86, "Ni3": -0.84, "Ni4": -0.71, "Ni5": -0.69}, "initial_state_part_by_site_eV": {"Ni1": -0.42, "Ni2": -0.35, "Ni3": -0.39, "Ni4": -0.19, "Ni5": -0.28}, "screening_part_by_site_eV": {"Ni1": -0.36, "Ni2": -0.52, "Ni3": -0.45, "Ni4": -0.52, "Ni5": -0.4}, "counted_from": "the Fermi level", "reference_counted_from": "the Fermi level"}, "structure": {"cell": {"a": 4.935, "c": 35.652}, "sites": [["Ca", "6c", 0, 0, 0.352], ["Ca", "6c", 0, 0, 0.4488], ["Ni", "3a", 0, 0, 0], ["Ni", "6c", 0, 0, 0.1122], ["Ni", "6c", 0, 0, 0.2217], ["Ni", "9d", 0.5, 0, 0.5], ["Ni", "18h", 0.1659, 0.8341, 0.9419]], "relaxed_in": "r²SCAN", "starting_structure": "a calculated one from the Materials Project"}, "ground_state": {"method": "r²SCAN", "program": "our DFT code", "energy_above_hull_meV_per_atom": 0, "magnetic_order": "ferromagnetic", "kind_of_order_is_decided_in_this_method": false}, "notes_on_the_results": {"notes": ["The spins were started in the crystal's ferromagnetic order. The reference, NiAl, is calculated with no moments allowed, so any shift includes what the moments themselves do. The calculated moment on Ni, if it is real, would split the line into a multiplet. That is left out, since the level is averaged over both spins, so a spectrum's tallest peak may lie elsewhere. The hole changes its atom's valence moment from 0.4 to 0.0 μB at Ni1, from 0.6 to 0.0 μB at Ni2, from 0.5 to 0.0 μB at Ni3, from 0.6 to 0.0 μB at Ni4 and from 0.5 to 0.0 μB at Ni5. A real line then has satellites, and this is the energy of its best screened part.", "The remaining notes are on the crystal's structure and ground state.", "The magnetic order is undecided, since the lowest states are too close to rank with confidence."]}, "run_times": {"this_property": ["VASP, r²SCAN ground state with its core levels, 2 runs: 33 s (2 atoms, 8,788 k-points) and 28 min (18 atoms, 432 k-points, spin-polarised) on 16 vCPUs.", "VASP, r²SCAN ΔSCF core-level binding energy from a ground state and a core-hole run, 6 runs: from 3.7 min (32 atoms, 4×4×4 k-mesh) to 91 min (72 atoms, 25 k-points, spin-polarised) on 16 vCPUs, summing to 6.1 h.", "Together these used 105 vCPU-hours.", "Its runs, timed or not, include those on its reference."]}}